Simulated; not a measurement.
{"formula": "Co3Ni2Ir3", "space_group": "C2/m", "property": "Bader charges", "method": {"name": "r²SCAN, with Bader's analysis of the density", "program": "our DFT code", "known_error": "In our tests on over 100 crystals, our DFT code's and VASP's mean charges of an element differed by 0.01 e in the median, and by about 0.3 e at most, in perchlorates, where our DFT code's match a calculation with all the electrons."}, "notes": ["Sites are numbered by element in the order of the structure's list, and are given only where an element's atoms differ by 0.05 e or more.", "A Bader charge is not an oxidation state: in a salt it's usually smaller, and in an alloy it also counts how the atoms share the space.", "Our own script averages the atoms' charges, and gives any maximum of the density on a bond between two like atoms of a non-metal or metalloid to those atoms.", "Electrons between the atoms, as in an electride, count as an atom's unless the density has a maximum there.", "The values leave out spin–orbit coupling.", "The remaining notes are on the crystal's structure and ground state.", "r²SCAN puts the magnetic metals Cr, Fe and Co too low in energy beside many of their compounds, so one that has been made can seem unstable, most of all where that element is among its competing phases.", "r²SCAN can give a metal moments that are too large, or that the real one lacks, and can choose the wrong order."], "values": {"mean_charges_e": {"Co": 0.42, "Ni": 0.12, "Ir": -0.5}, "charges_of_unlike_sites_e": {"Co1": 0.47, "Co2": 0.4, "Ir1": -0.46, "Ir2": -0.52}, "mean_basin_volumes_Å3": {"Co": 9.8, "Ni": 10.7, "Ir": 15.9}}, "structure": {"cell": {"a": 16.887, "b": 2.634, "c": 4.432, "beta": 93.43}, "sites": [["Co", "2a", 0, 0, 0], ["Co", "4i", 0.1279, 0, 0.3728], ["Ni", "4i", 0.2507, 0, 0.7416], ["Ir", "2d", 0, 0.5, 0.5], ["Ir", "4i", 0.3719, 0, 0.1223]], "relaxed_in": "r²SCAN", "starting_structure": "a calculated one from the Alexandria database"}, "ground_state": {"method": "r²SCAN", "program": "our DFT code", "energy_above_hull_meV_per_atom": 84, "magnetic_order": "ferromagnetic"}, "run_times": {"this_property": ["Our DFT code, r²SCAN single point with Bader charges (8 atoms, 960 k-points, spin-polarised): 78 s on 16 vCPUs (AMD EPYC)."]}}